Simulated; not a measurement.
{"formula": "Rh2S3", "space_group": "Pbcn", "property": "the gap, split-off energies, and Rashba and valley splittings of an insulator", "method": {"name": "a study of the band edges with spin–orbit coupling, starting from the crystal as relaxed in r²SCAN", "program": "dft", "settings": {"functional": "r2SCAN"}, "run_in": "r²SCAN with spin–orbit coupling", "as_run": ["The DFT code calculated the crystal again in r²SCAN with spin–orbit coupling, self-consistently and with no atom moved."], "in_general": "The DFT code finds the band edges self-consistently with spin–orbit coupling, on the ground state's structure. A Rashba or other linear coefficient is half the slope at which the spins' branches part, from where time reversal joins them. In r²SCAN, split-off energies lie typically 5% under the measurements in Carrier and Wei (arXiv:cond-mat/0403409). One giant Rashba splitting matches Sakano's photoemission (arXiv:1205.3005). The gaps are too narrow. The DFT code gives the levels and spins. Our own scripts take their differences and slopes, and take the crystal field out of a split-off energy by Hopfield's model."}, "notes": ["The DFT code calculated the crystal again in r²SCAN with spin–orbit coupling, self-consistently and with no atom moved.", "The crystal has an inversion, which with time reversal keeps every level twofold, so no band's spins are split."], "structure": {"cell": {"a": 8.513, "b": 6.005, "c": 6.163}, "sites": [["Rh", "8d", 0.1064, 0.2487, 0.0327], ["S", "4c", 0, 0.548, 0.25], ["S", "8d", 0.1515, 0.1092, 0.3935]], "relaxed_in": "r²SCAN", "starting_structure": "a measured one from the Crystallography Open Database"}, "values": {"band_gap_with_spin–orbit_coupling_in_r²SCAN_in_eV": 0.45, "split-off_energy_of_the_valence_edge_in_r²SCAN_in_eV": null, "spin_splitting_at_the_valence_edge_in_r²SCAN_in_meV": 0, "linear_coefficient_of_the_valence_edge's_spin_splitting_in_r²SCAN_in_eV_Å": 0, "share_of_Rashba's_pattern_in_the_valence_edge's_spins_in_r²SCAN_in_%": 0, "share_of_the_valence_edge's_spins_on_one_axis_in_r²SCAN_in_%": null, "overall_share_of_the_valence_edge's_spins_on_one_axis_in_r²SCAN_in_%": null, "split-off_energy_of_the_conduction_edge_in_r²SCAN_in_eV": null, "spin_splitting_at_the_conduction_edge_in_r²SCAN_in_meV": 0, "linear_coefficient_of_the_conduction_edge's_spin_splitting_in_r²SCAN_in_eV_Å": 0, "share_of_Rashba's_pattern_in_the_conduction_edge's_spins_in_r²SCAN_in_%": 0, "share_of_the_conduction_edge's_spins_on_one_axis_in_r²SCAN_in_%": null, "overall_share_of_the_conduction_edge's_spins_on_one_axis_in_r²SCAN_in_%": null, "valley_splitting_of_the_valence_edge_in_r²SCAN_in_meV": 0}, "notes_on_the_results": {"notes": ["Band gap with the coupling: 0.45 eV, indirect, from Γ to a point near k = (0, 0.1, 0), against 0.46 eV without it. At the valence edge's k-point the direct gap is only 1.3 meV wider. Here k is in the reciprocal axes of the conventional cell.", "Without the coupling, neither edge is a threefold level that lies clear of the other bands, so no split-off energy is given."]}, "run_times": {"this_calculation": ["r²SCAN+SOC single point with band energies (20 atoms, 72 k-points, with a search for the band edges over many further k-points): 6.2 min on 16 vCPUs (AMD EPYC)."]}}